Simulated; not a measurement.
{"material": "amorphous SiO₂/largely crystalline HfO₂ with an oxide layer of 75% Ba and 25% Eu", "family": "dipole layers between amorphous silica and largely crystalline hafnia", "design": {"dopant": "Eu", "codopant": "Ba", "share": 75}, "added_cations_1e14_per_cm2": {"Ba": 5.44, "Eu": 1.81}, "method": "Learned potentials made this structure. NEP89 quenched the two films, and PET-MAD relaxed them, and then, with every mass set to 25 u, melted the middle of the stack at 5000 K, held it at 3200 K for 4.5 ps, cooled it to 1400 K in 9 ps and then to 100 K, and relaxed it. r²SCAN in VASP at 420 eV (PAW, Γ point, dipole correction) then relaxed it for up to 12 steps, towards 0.12 eV/Å. Atoms tagged 0 stayed where the potentials put them, and those tagged 2 moved as one body. A threshold shift is the vacuum step of a blank, which is the same stack with a layer of HfO₂, less this stack's. The learned potential is poor for open 4f shells, so it melted Y in place of Eu, and only the DFT relaxation tells the two apart. There Eu is trivalent, with its 4f electrons held in the core, so their levels are left out of the gap. Our DFT code has no PAW file of Eu, Gd or Yb with 4f in the core, so VASP calculated these cells. The undoped ones are our DFT code's.", "check_against_measurements": "This method missed its check: for six elements, differences between mean shifts were 0.32 V off, where 0.25 was allowed and predicting no change gives 0.44. That supports a large change's direction, and not its size. The other quantities are unchecked. No measured shift was compared for Ba. No measured shift was compared for Eu.", "limits": "There is no silicon channel, gate metal or fixed charge, and the layer was put at the interface by hand. The potentials have no explicit long-range electrostatics. PET-MAD's energies favour large dipoles more than r²SCAN's do, so it probably exaggerates differences between layers. The slab's free faces can set its gap. The melt's height is fixed by an assumed volume for each oxide, which the added thickness mostly repeats.", "note": "This is one small glass. Its step scatters from glass to glass by 0.6 to 1.2 V, depending on the layer, so only the mean of many is a prediction. A state's shares are of its weight inside VASP's PAW spheres, and another division would give other shares.", "zero_of_the_shifts": "The blank only adds HfO₂ to HfO₂, which should shift nothing, yet its vacuum step lies 0.26 ± 0.05 V from that of the stack with no layer, for an unknown cause. So the zero of these shifts is unsure by about that much, and those from the blank were mostly more negative than the measured ones.", "threshold_shift_of_all_cells_V": {"mean": -1.198, "standard_error": 0.086, "cells": 127, "mean_from_the_stack_with_no_layer": -0.934}, "r2SCAN": {"vacuum_step_hafnia_less_silica_eV": -0.511, "slab_gap_eV": 3.958, "highest_filled_state_shares": {"Si": 0.0, "O": 0.9, "Hf": 0.09, "Eu": 0.01, "Ba": 0.01}, "lowest_empty_state_shares": {"Si": 0.03, "O": 0.34, "Hf": 0.15, "Eu": 0.1, "Ba": 0.38}, "threshold_shift_V": -1.464, "largest_force_left_eV_per_angstrom": 0.531, "dopants": {"Ba": {"effective_coordination_number": 4.99, "oxygen_bond_angstrom": 2.655, "share_of_its_oxygens_on_Si": 0.48, "share_of_its_oxygens_on_Hf": 0.56}, "Eu": {"effective_coordination_number": 5.96, "oxygen_bond_angstrom": 2.328, "share_of_its_oxygens_on_Si": 0.18, "share_of_its_oxygens_on_Hf": 0.82}}, "Si_O_Si_bridges": 46, "oxygens_on_one_Si": 6, "O_O_bonds": 0}, "structure_from_the_learned_potentials": {"cell_angstrom": [10.5, 10.5, 30.0], "elements": "Si Si O O O Si O Si Si O O Si O O Si O O O O O O Si O O Si Si Si Si O O O Si O O O O Si O Si O O O O O Si O O O Si O O Si O Si O O Si O O O Si O Si O O O O O Si O Si O O O O Hf O Hf O Hf O O Hf O Hf Hf O O Hf O O O Hf O Hf O Hf O O O Hf O Hf O Hf Hf O Hf O O O O O O O O O O O O Hf O O O O Hf Hf O O Hf O O O Hf Hf Hf O Hf O O Hf O O O O O Eu O O Ba Ba O Eu Ba O O Ba Ba Ba O O", "tags": "01101100010001111011011010111101100111011111110010010011101000001100010021211111222212222112121221111122111221211121212122121212122221222111221111111111111111111", "positions_angstrom": [[5.265, 9.789, 6.451], [7.603, 5.76, 9.615], [1.033, 7.07, 12.704], [4.364, 3.748, 6.856], [8.695, 5.077, 10.671], [4.501, 2.522, 13.607], [2.082, 4.79, 7.506], [4.171, 7.804, 8.464], [0.012, 1.104, 7.178], [4.782, 0.033, 11.175], [4.382, 6.175, 8.183], [0.307, 8.926, 6.186], [2.952, 1.602, 7.661], [0.642, 1.5, 12.952], [8.209, 9.445, 11.131], [8.586, 2.058, 12.926], [7.006, 7.421, 14.185], [5.263, 8.869, 7.828], [9.947, 2.653, 10.836], [9.512, 0.084, 11.23], [6.665, 4.502, 8.976], [5.409, 9.086, 10.842], [1.839, 2.941, 9.369], [0.81, 10.486, 6.289], [1.33, 0.163, 13.761], [8.231, 9.89, 6.423], [1.61, 5.586, 12.736], [6.76, 7.246, 12.409], [3.188, 5.712, 12.202], [2.641, 10.292, 12.777], [0.596, 0.721, 8.676], [7.104, 1.59, 12.349], [4.59, 4.124, 13.623], [3.448, 6.298, 5.815], [4.139, 8.991, 5.525], [8.201, 8.143, 12.196], [3.419, 0.674, 11.667], [6.799, 2.457, 10.984], [2.056, 1.378, 8.994], [1.424, 4.975, 14.228], [9.267, 8.489, 9.972], [1.664, 0.511, 15.286], [6.795, 6.735, 10.609], [6.035, 1.94, 13.524], [10.088, 4.251, 10.578], [5.993, 5.808, 12.699], [1.498, 8.148, 5.395], [10.365, 4.466, 8.982], [9.819, 1.516, 11.977], [6.758, 9.815, 5.764], [2.825, 8.132, 7.606], [5.934, 3.382, 9.938], [8.307, 6.558, 8.275], [2.994, 7.885, 5.998], [4.193, 8.252, 10.012], [2.521, 0.582, 10.302], [4.658, 5.026, 12.258], [8.932, 0.849, 6.814], [0.267, 9.539, 13.487], [9.318, 9.075, 5.497], [3.603, 5.219, 7.076], [0.397, 2.699, 7.067], [4.455, 2.186, 7.462], [5.073, 0.924, 6.625], [4.878, 4.206, 10.868], [0.744, 4.769, 11.576], [5.297, 2.321, 8.861], [10.45, 8.149, 7.604], [1.056, 3.74, 8.176], [6.846, 9.333, 10.149], [9.045, 8.014, 8.434], [8.076, 9.159, 7.856], [2.065, 5.609, 24.545], [3.985, 7.313, 19.2], [9.06, 5.609, 24.542], [7.327, 0.602, 20.496], [7.014, 10.106, 18.679], [3.65, 5.782, 20.459], [2.177, 9.68, 20.963], [3.766, 0.594, 20.48], [9.054, 2.799, 24.601], [2.059, 0.358, 24.551], [0.312, 1.65, 24.179], [0.315, 0.397, 22.596], [9.088, 3.141, 19.025], [9.067, 9.488, 23.082], [9.065, 0.36, 24.553], [0.311, 3.123, 22.793], [3.812, 6.898, 24.178], [3.704, 9.867, 18.694], [1.838, 6.952, 20.448], [5.562, 8.048, 24.605], [7.46, 5.773, 20.464], [5.558, 0.358, 24.538], [2.134, 8.487, 19.1], [7.32, 0.391, 22.595], [2.063, 4.236, 23.074], [9.068, 4.381, 20.922], [2.077, 4.433, 20.909], [0.303, 4.524, 18.861], [5.475, 3.201, 19.201], [5.478, 9.72, 20.849], [9.058, 4.234, 23.076], [7.298, 5.645, 22.595], [0.266, 5.692, 20.497], [5.506, 8.673, 18.915], [7.264, 2.085, 19.008], [5.555, 4.238, 23.078], [2.065, 2.801, 24.602], [8.662, 2.911, 16.944], [2.062, 8.051, 24.603], [0.566, 9.766, 18.94], [0.255, 1.962, 18.81], [3.741, 4.545, 18.897], [7.317, 8.369, 22.793], [5.506, 1.805, 20.722], [5.558, 5.606, 24.556], [9.217, 6.81, 20.119], [3.8, 0.389, 22.59], [2.17, 3.068, 17.109], [5.563, 9.48, 23.074], [5.555, 2.799, 24.602], [1.417, 7.467, 17.584], [3.814, 8.365, 22.785], [8.994, 9.791, 20.907], [3.807, 1.649, 24.171], [1.964, 3.116, 19.113], [3.81, 3.113, 22.777], [5.525, 4.717, 20.845], [7.312, 6.898, 24.179], [0.315, 8.369, 22.783], [0.317, 5.646, 22.59], [7.305, 3.119, 22.783], [0.258, 0.55, 20.438], [0.315, 6.902, 24.173], [2.064, 9.487, 23.076], [3.817, 5.642, 22.594], [6.411, 8.882, 15.492], [5.585, 2.844, 17.141], [6.041, 7.782, 17.07], [7.308, 1.652, 24.174], [9.068, 8.049, 24.605], [2.003, 1.705, 20.646], [7.294, 4.643, 18.806], [5.513, 8.313, 12.254], [3.701, 2.137, 12.225], [3.507, 1.213, 16.71], [6.632, 7.405, 19.864], [3.783, 1.969, 18.902], [2.721, 5.606, 16.539], [0.341, 2.813, 15.39], [3.72, 2.111, 14.876], [7.123, 1.177, 16.975], [9.067, 8.486, 18.3], [8.064, 9.712, 15.987], [5.373, 10.489, 16.092], [9.775, 7.662, 14.358], [1.164, 8.669, 10.89], [6.842, 4.807, 16.215], [9.06, 1.763, 20.596], [7.283, 0.01, 12.204]]}, "structure_after_r2SCAN": {"cell_angstrom": [10.5, 10.5, 30.0], "elements": "Si Si O O O Si O Si Si O O Si O O Si O O O O O O Si O O Si Si Si Si O O O Si O O O O Si O Si O O O O O Si O O O Si O O Si O Si O O Si O O O Si O Si O O O O O Si O Si O O O O Hf O Hf O Hf O O Hf O Hf Hf O O Hf O O O Hf O Hf O Hf O O O Hf O Hf O Hf Hf O Hf O O O O O O O O O O O O Hf O O O O Hf Hf O O Hf O O O Hf Hf Hf O Hf O O Hf O O O O O Eu O O Ba Ba O Eu Ba O O Ba Ba Ba O O", "tags": "01101100010001111011011010111101100111011111110010010011101000001100010021211111222212222112121221111122111221211121212122121212122221222111221111111111111111111", "positions_angstrom": [[5.265, 9.789, 6.451], [7.616, 5.731, 9.582], [0.783, 6.818, 12.64], [4.364, 3.748, 6.856], [8.665, 5.043, 10.655], [4.303, 2.337, 13.423], [2.082, 4.79, 7.506], [4.171, 7.804, 8.464], [0.012, 1.104, 7.178], [4.774, -0.171, 11.253], [4.382, 6.175, 8.183], [0.307, 8.926, 6.186], [2.952, 1.602, 7.661], [0.519, 1.364, 12.632], [8.169, 9.331, 11.137], [8.502, 1.995, 12.8], [7.217, 6.822, 14.035], [5.263, 8.869, 7.828], [9.727, 2.568, 10.602], [9.26, 0.082, 10.96], [6.665, 4.502, 8.976], [5.421, 8.907, 10.95], [1.829, 2.93, 9.384], [0.81, 10.486, 6.289], [1.096, -0.035, 13.375], [8.231, 9.89, 6.423], [1.404, 5.36, 12.688], [6.838, 6.968, 12.365], [2.976, 5.589, 12.144], [2.531, 10.162, 12.594], [0.596, 0.721, 8.676], [6.99, 1.503, 12.322], [4.37, 3.948, 13.51], [3.448, 6.298, 5.815], [4.139, 8.991, 5.525], [8.156, 8.061, 12.205], [3.386, 0.518, 11.537], [6.667, 2.446, 11.017], [2.056, 1.378, 8.994], [1.234, 4.649, 14.105], [9.25, 8.362, 9.988], [1.184, 0.104, 14.953], [6.792, 6.622, 10.648], [5.907, 1.861, 13.517], [9.99, 4.144, 10.514], [5.731, 5.709, 12.608], [1.498, 8.148, 5.395], [10.365, 4.466, 8.982], [9.655, 1.439, 11.737], [6.758, 9.815, 5.764], [2.825, 8.132, 7.606], [5.886, 3.389, 9.926], [8.307, 6.558, 8.275], [2.994, 7.885, 5.998], [4.235, 8.1, 10.056], [2.604, 0.412, 10.124], [4.44, 4.91, 12.161], [8.932, 0.849, 6.814], [0.114, 9.343, 12.857], [9.318, 9.075, 5.497], [3.603, 5.219, 7.076], [0.397, 2.699, 7.067], [4.455, 2.186, 7.462], [5.073, 0.924, 6.625], [4.724, 4.185, 10.735], [0.651, 4.488, 11.533], [5.297, 2.321, 8.861], [10.45, 8.149, 7.604], [1.056, 3.74, 8.176], [6.806, 9.166, 10.18], [9.045, 8.014, 8.434], [8.076, 9.159, 7.856], [1.456, 4.945, 23.94], [3.417, 6.719, 18.628], [8.452, 4.945, 23.936], [6.733, -0.003, 19.913], [6.379, 9.541, 18.104], [3.039, 5.194, 19.894], [1.595, 9.021, 20.357], [3.188, -0.045, 19.917], [8.445, 2.135, 23.996], [1.451, -0.306, 23.946], [-0.297, 0.986, 23.574], [-0.293, -0.267, 21.99], [8.518, 2.549, 18.509], [8.458, 8.824, 22.476], [8.457, -0.304, 23.948], [-0.298, 2.459, 22.188], [3.204, 6.235, 23.572], [3.142, 9.284, 18.088], [1.206, 6.302, 19.695], [4.953, 7.384, 23.999], [6.864, 5.174, 19.889], [4.949, -0.306, 23.932], [1.563, 7.911, 18.45], [6.712, -0.273, 21.99], [1.455, 3.572, 22.469], [8.46, 3.746, 20.339], [1.47, 3.825, 20.346], [-0.292, 3.914, 18.297], [4.926, 2.613, 18.673], [4.866, 9.053, 20.251], [8.449, 3.57, 22.47], [6.69, 4.981, 21.99], [-0.332, 5.064, 19.924], [4.919, 8.075, 18.294], [6.699, 1.509, 18.47], [4.947, 3.574, 22.473], [1.456, 2.137, 23.997], [8.15, 2.458, 16.436], [1.454, 7.387, 23.998], [-0.038, 9.139, 18.34], [-0.314, 1.369, 18.259], [3.18, 3.944, 18.409], [6.708, 7.705, 22.187], [4.948, 1.158, 20.175], [4.949, 4.942, 23.951], [8.621, 6.18, 19.591], [3.192, -0.275, 21.985], [1.724, 2.553, 16.662], [4.955, 8.816, 22.469], [4.946, 2.135, 23.997], [1.013, 7.042, 16.794], [3.205, 7.701, 22.179], [8.387, 9.143, 20.307], [3.199, 0.985, 23.566], [1.389, 2.509, 18.604], [3.201, 2.449, 22.171], [4.942, 4.115, 20.28], [6.703, 6.234, 23.574], [-0.293, 7.705, 22.177], [-0.292, 4.982, 21.985], [6.696, 2.455, 22.178], [-0.325, -0.082, 19.843], [-0.293, 6.238, 23.568], [1.456, 8.823, 22.471], [3.208, 4.978, 21.988], [6.015, 8.393, 14.861], [5.0, 2.336, 16.642], [5.456, 7.292, 16.4], [6.699, 0.988, 23.568], [8.459, 7.385, 24.0], [1.414, 1.045, 20.087], [6.727, 4.05, 18.269], [5.59, 8.172, 12.424], [3.725, 2.024, 11.923], [3.055, 0.664, 16.237], [6.084, 6.782, 19.161], [3.226, 1.393, 18.437], [2.616, 5.11, 16.145], [-0.101, 2.544, 15.078], [3.296, 1.77, 14.426], [6.631, 0.71, 16.341], [8.378, 7.901, 17.841], [7.59, 9.271, 15.484], [4.922, 9.948, 15.399], [9.825, 7.724, 14.466], [1.192, 8.332, 10.782], [6.498, 4.391, 15.649], [8.484, 1.111, 20.024], [7.188, -0.081, 12.231]]}, "run_times": ["melt and quench of 2 cells with the learned potential PET-MAD, 64 runs (161 atoms): 1,944 to 5,264 s each on 4 vCPUs (AMD EPYC, Intel Xeon).", "r²SCAN relaxation in VASP, 128 runs (161 atoms): 1,142 to 6,429 s each on 16 vCPUs (AMD EPYC, Intel Xeon).", "HSE06 single point in VASP, 4 runs (161 atoms): 1,401 to 2,580 s each on 16 vCPUs (AMD EPYC)."]}